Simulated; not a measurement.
{"formula": "Hf2AsPS2", "space_group": "Imm2", "property": "band gap", "method": {"name": "HSE06, without phonons or spin–orbit coupling, but for the values that name the coupling", "program": "dft", "known_error": "In our tests HSE06 closed several narrow gaps, of up to 0.3 eV, and an optical one of 0.75 eV. A zero can also be false where the real crystal has a lower symmetry."}, "notes": ["The calculation keeps the crystal's symmetry, so it could miss a gap that needs orbitals or charges to order, or atoms to pair."], "values": {"band_gap_eV": 0.0, "band_gap_with_spin_orbit_eV": 0.0}, "structure": {"cell": {"a": 3.576, "b": 12.307, "c": 4.982}, "sites": [["Hf", "4d", 0, 0.3643, 0], ["As", "2a", 0, 0, 0.2187], ["P", "2a", 0, 0, 0.7529], ["S", "4d", 0, 0.2867, 0.5005]], "relaxed_in": "r²SCAN", "starting_structure": "a calculated one from the Open Quantum Materials Database"}, "ground_state": {"method": "r²SCAN", "program": "dft", "energy_above_hull_meV_per_atom": 1, "band_gap_eV": 0.0, "band_gap_with_spin_orbit_eV": 0.0, "magnetic_order": "none"}, "notes_on_the_results": {"notes": ["The valence and conduction bands overlap, by at least 0.19 eV.", "When HSE06 is made self-consistent with spin–orbit coupling, any gap is still under 0.05 eV."]}, "run_times": {"this_property": ["HSE06 single point with band energies (6 atoms, 144 k-points, bands at 11 k-points): 2.4 min on 16 vCPUs (AMD EPYC).", "HSE06+SOC single point with band energies (6 atoms, 144 k-points, bands at 4 k-points): 5.7 min on 16 vCPUs (AMD EPYC).", "Together these used 2.2 vCPU-hours."]}}